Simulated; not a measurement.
{"formula": "PbZrS3", "space_group": "Pnma", "property": "dielectric response", "method": {"name": "r²SCAN perturbation theory, at 0 K", "program": "dft", "known_error": "In our tests of r²SCAN on salts of Pb or Bi, without spin–orbit coupling, the static permittivity was typically 17% from the measured one and up to 68% (12 crystals), and no electronic permittivity under 10 was compared with a measurement."}, "notes": ["The indices and the reflectance, at normal incidence, hold well below the gap and above the vibrations, and the polarisability is by Clausius and Mossotti's relation. A single permittivity is a mean over directions, and the single index and the reflectance follow from the mean electronic permittivity. The principal indices are listed lowest first, and the birefringence is their spread.", "Tensors have x along a and y in the plane of a and b, and a Born tensor is that of the atom at its site's listed position, with a row for each direction of the field. An element's sites are numbered in the structure's order.", "The listed frequencies are harmonic, at Γ and transverse, with each degenerate set given once. Stability away from Γ wasn't calculated."], "caution": "Some of these results are doubtful; see the notes after them.", "values": {"static_permittivity": 26.4, "electronic_permittivity": 7.95, "ionic_permittivity": 18.5, "refractive_index": 2.82, "principal_refractive_indices": [2.681, 2.797, 2.975], "birefringence": 0.295, "reflectance_below_the_gap": 0.227, "electronic_polarisability_Å3_per_formula_unit": 20.5, "static_permittivity_tensor": [[19.5, 0, 0], [0, 35.7, 0], [0, 0, 24.1]], "electronic_permittivity_tensor": [[7.82, 0, 0], [0, 8.85, 0], [0, 0, 7.19]], "born_charges_e": [{"site": "Pb", "mean": 3.21, "tensor": [[3.19, 0, -0.25], [0, 3.07, 0], [-0.65, 0, 3.38]]}, {"site": "Zr", "mean": 4.98, "tensor": [[4.74, 0, 1.3], [0, 6.85, 0], [1.24, 0, 3.35]]}, {"site": "S1", "mean": -2.9, "tensor": [[-2.66, 0, -0.37], [0, -3.29, 0], [-0.66, 0, -2.74]]}, {"site": "S2", "mean": -2.81, "tensor": [[-2.6, 0, -0.66], [0, -4.02, 0], [0.11, 0, -1.8]]}, {"site": "S3", "mean": -2.49, "tensor": [[-2.68, 0, -0.69], [0, -2.6, 0], [-0.4, 0, -2.2]]}], "infrared_active_frequencies_cm-1": [26, 31, 52, 57, 72, 97, 98, 154, 169, 175, 204, 217, 220, 233, 259, 270, 277, 279, 296, 322, 323, 335], "permittivity_that_each_adds": [0.42, 0.06, 3.57, 0.13, 1.19, 0.24, 0.38, 8.69, 0.04, 0.29, 0.0, 1.82, 0.33, 0.13, 0.21, 0.33, 0.08, 0.0, 0.55, 0.0, 0.0, 0.0], "other_optical_frequencies_cm-1": [26, 33, 37, 38, 40, 47, 57, 63, 73, 73, 74, 74, 150, 153, 157, 184, 187, 189, 190, 204, 207, 208, 226, 234, 239, 243, 243, 258, 260, 286, 297, 299, 311, 327, 333], "highest_polar_longitudinal_frequency_cm-1": 339}, "structure": {"cell": {"a": 9.239, "b": 3.801, "c": 14.027}, "sites": [["Pb", "4c", 0.026, 0.25, 0.1734], ["Zr", "4c", 0.1659, 0.25, 0.5482], ["S", "4c", 0.0084, 0.25, 0.3952], ["S", "4c", 0.1708, 0.25, 0.9897], ["S", "4c", 0.2717, 0.25, 0.714]], "relaxed_in": "r²SCAN", "starting_structure": "a measured one from the Crystallography Open Database"}, "ground_state": {"method": "r²SCAN", "program": "dft", "energy_above_hull_meV_per_atom": 0, "magnetic_order": "none"}, "notes_on_the_results": {"notes": ["The k-mesh may be coarse for the vibrations. It wasn't refined further, since a small error in their forces would change the static permittivity by under 4%.", "Of the 18.5 that the ions add to the mean permittivity, 8.69 comes from the vibration at 154 cm⁻¹ (kinetic energy 68% S and 29% Zr), 3.57 from that at 52 cm⁻¹ (42% Pb, 32% Zr and 26% S) and 1.82 from that at 217 cm⁻¹ (79% S and 15% Zr). The lowest vibration that adds 0.1 or more is at 26 cm⁻¹ (56% Pb, 24% Zr and 19% S), and adds 0.42. The polar vibrations' mean frequency, weighted by what each adds and taken over inverse squares, is 82 cm⁻¹.", "The lowest optical vibration's kinetic energy is 62% Pb, 19% S and 19% Zr, and the highest one's 67% S and 32% Zr.", "The structure's symmetry forbids piezoelectricity.", "The remaining notes are on the crystal's structure and ground state.", "Spin–orbit coupling narrows the gap in r²SCAN little, if at all. In our tests on such compounds of Pb, Bi or Po, that gap was typically 20 to 30% narrower than HSE06's, which may itself be too wide."]}, "run_times": {"this_property": ["r²SCAN DFPT Γ-point phonons, permittivity and Born charges with their ground state (20 atoms, 36 k-points, further k-points of its own for the field's response): 1.9 min on 16 vCPUs (Intel Xeon)."]}}